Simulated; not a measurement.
{"formula": "SrCl2", "space_group": "Fm-3m", "property": "relaxed structure and formation energy", "method": {"name": "r²SCAN+rVV10", "program": "dft", "known_error": "On compounds with a large volume per atom in our tests, it missed measured formation enthalpies by 0.06 eV per atom and volumes by 1.7% on average. Its competing phases and elements may have used any of our builds. Put on one zero, their energies agreed within 0.13 meV per atom in nine of ten, but about one magnetic run in fifty ended in another state."}, "notes": ["A learned potential took the relaxation's first steps, and DFT finished it. No distortion of lower symmetry was looked for, except any that an order of spins or orbitals brings, so the crystal may be unstable against one.", "The hull is built from a list of measured and predicted phases of these elements, in the same method. Most of those were relaxed by a learned potential and then loosely by DFT, which in a few left the potential's cell as it was.", "The formation energy is relative to fcc Sr (ferromagnetic in r²SCAN+rVV10, unlike the real metal; the moments lower that metal by about 8 meV per Sr atom) and Cl₂ molecules.", "A real form can lie above another if it is made at high pressure or temperature. DFT can also misrank two forms, as r²SCAN puts rutile above anatase, and hcp Co above bcc.", "The gap of a halide in r²SCAN+rVV10 is typically 25 to 35% too narrow, by our tests."], "structure": {"cell": {"a": 6.951}, "sites": [["Sr", "4a", 0, 0, 0], ["Cl", "8c", 0.25, 0.25, 0.25]], "relaxed_in": "r²SCAN+rVV10", "before_relaxation": {"source": "a measured one from the Crystallography Open Database", "space_group": "Fm-3m", "cell": {"a": 6.971}, "sites": [["Sr", "4a", 0, 0, 0], ["Cl", "8c", 0.25, 0.25, 0.25]]}}, "values": {"formation_energy_eV_per_atom": -2.923, "energy_above_hull_meV_per_atom": 9, "cohesive_energy_eV_per_atom": 4.45, "band_gap_eV": 5.87, "gap_is_direct": false, "least_direct_gap_eV": 5.88, "density_g_per_cm3": 3.14, "volume_Å3_per_atom": 27.98, "magnetic_order": "none", "dimensions_of_bonding": 3, "is_polar": false, "nearest_neighbours_Å": {"Sr–Cl": 3.01}, "neighbours": {"Sr": "8 Cl at 3.01 Å [SrCl₈ cube]", "Cl": "4 Sr at 3.01 Å"}, "lowest_mixture_of_other_formulas": [{"formula": "Sr6Cl13", "space_group": "C2/c", "share_of_atoms": 0.974, "formation_energy_eV_per_atom": -2.724, "structure_is_by_analogy": true}, {"formula": "Sr", "share_of_atoms": 0.026}], "energy_above_that_mixture_meV_per_atom": -269}, "measured": ["Measured at an unlisted temperature: a = 6.971 Å (Brauer and Müller, Zeitschrift für anorganische und allgemeine Chemie 295, 218, 1958; COD 1541509). The relaxed volume is 0.9% smaller.", "The measured enthalpy of formation is −2.863 eV per atom, at 298 K, taken here to be of the form with space group Fm-3m (quoted by Vasiliu et al., The Journal of Physical Chemistry A, 2018).", "The measured bulk modulus is 34.3 GPa, at 195 K, from the elastic constants (assessed by Kanchana et al., Journal of Physics: Condensed Matter, 2010).", "The measured melting point is 1147 K (quoted by Shang et al., arXiv:2505.10692, 2025).", "The measured heat capacity is 25.2 J/(K·mol of atoms), at 298.15 K, from a thermochemical table (quoted by the CRC Handbook of Chemistry and Physics, 2000).", "The measured standard entropy is 38.3 J/(K·mol of atoms), at 298.15 K, from a thermochemical table (quoted by the CRC Handbook of Chemistry and Physics, 2000).", "The measured thermal conductivity of the lattice is 2.3 W/(m K), at 300 K (quoted by Plata et al., arXiv:1611.05481, 2016).", "The measured isotropic chemical shift of its Sr atoms is 46.3 ppm, relative to aqueous SrCl₂, by strontium-87 NMR (Faucher, thesis, 2016).", "The measured elastic constants are C₁₁ = 70.2 GPa and C₄₄ = 9.72 GPa, at 195 K, by ultrasonic pulse echo (quoted by Kanchana et al., Journal of Physics: Condensed Matter, 2010).", "The measured elastic constant C₁₂ is 16.4 GPa, at 195 K, by ultrasonic pulse echo, the lower of two values, the other being 17.3 GPa (quoted by Kanchana et al., Journal of Physics: Condensed Matter, 2010).", "A measured enthalpy of formation is usually for about 298 K, and from the elements in their standard states. It includes zero-point motion and the heat that the compound and its elements take up from 0 K, which a calculated formation energy leaves out.", "Measured: band gap 7.5 eV (Cl K and L2).", "Measured: band gap 7.5 eV.", "Measured: cohesive energy 295.2 kcal/mol, or 4.267 eV per atom.", "Measured: cohesive energy 4.23 eV per atom (heats of formation).", "Measured: density 3.052 g/cm³ (cubic, 298 K).", "Measured: density 3.052 g/cm³ (fluorite, 300 K, X-ray density).", "Measured: formation enthalpy -828.9 kJ/mol (cubic, 298 K).", "Measured: volume 28.23 Å³/atom (diffraction).", "Measured: volume 28.30 Å³/atom (diffraction)."], "notes_on_the_results": {"notes": ["Through its 8 Cl, Sr shares edges with 12 Sr.", "The crystal lies 9 meV per atom above another structure of this formula, one built by analogy with a form of EuCl₂, in space group Pnma. That structure has a formation energy of −2.932 eV per atom and 25.3 Å³ per atom, and is listed with 12 atoms in its primitive cell. On its own mesh of k-points, that structure's gap is 5.9 eV in r²SCAN+rVV10.", "The relaxed crystal is itself among the listed phases, one from the Materials Project, and the Materials Project or the COD lists a sample in its space group.", "No moments survive from a start with parallel spins.", "The band gap is indirect, from X to Γ. The least direct gap lies at X."]}, "run_times": {"relaxation_and_ground_state": ["r²SCAN+rVV10 single point, 2 runs (3 atoms): 9 s (432 k-points) and 10 s (5×5×5 k-mesh, spin-polarised) on 4 vCPUs (AMD EPYC).", "r²SCAN+rVV10 relaxation (3 atoms, 5×5×5 k-mesh, 4 steps): 6 s on 4 vCPUs (AMD EPYC).", "r²SCAN+rVV10 single point with band energies, 2 runs (3 atoms, 5×5×5 k-mesh): 5 s (bands at 18 k-points) and 6 s (bands at 47 k-points) on 4 vCPUs (AMD EPYC).", "Together these used 2.4 vCPU-minutes."]}}